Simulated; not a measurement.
{"reaction": "[Cu(H₂O)₆]²⁺ + HPO₄²⁻ ⇌ [Cu(HPO₄)(H₂O)₄] + 2 H₂O", "what": "Binding of HPO₄²⁻, to give Cu(II) with 1 × phosphate, at a net charge of 0", "ligand": {"name": "phosphate", "as_a_neutral_molecule": "H₃PO₄", "SMILES_without_its_movable_protons,_and_with_its_donors_numbered": "[O-:1]P([O-:2])([O-:3])=[O:4]"}, "about": "An equilibrium in water at 25 °C and infinite dilution, of the sort that decides what wet etches, cleans and polishes dissolve and keep in solution. A complex here has one central atom, and is given in its lowest form found, with whatever number of bound waters that has. Ions and ligands are crossed to fill series, so many of these species would really precipitate, polymerise or react further, or form too slowly to be seen, and none of that is considered.", "series": ["Binding of HPO₄²⁻, to give M(II) with 1 × phosphate, at a net charge of 0", "Binding of L, with a charge of −2, to give Cu(II) with 1 × L, at a net charge of 0", "Binding of HPO₄²⁻, to give Cu(II) with n × phosphate, at a net charge of +2 − 2n"], "method": {"solvent": "There are two models of the water, both inside a continuum. The fuller one gives each solute 12 explicit outer waters, beyond any that are bound to its centre. The other has no outer waters. The continuum has no hydrogen bonds, and hydrates small or highly charged ions too weakly, so without outer waters a reaction that neutralises charge is often too favourable by many powers of ten.", "structures": "The learned potential OrbMol-v2, with a cheap continuum and corrections from DFT, searched the number of bound waters, the donors, the protons' places, the shape and the conformation. The lowest forms were then relaxed in B3LYP-D4 by PySCF, in C-PCM water with SMD's radii, with def2-SVP on H to F, def2-TZVP on heavier atoms (less the main groups' f functions), and diffuse functions on N, chalcogens and halogens. They were ranked by their free energy in ωB97M-V, the main method, less 8 kJ/mol for each bound water, which is our estimate of its gain from outer waters. The lowest was given outer waters, as were any close second and any likely form with one or two more bound waters, which may last only among outer ones. The lowest of those was then taken, by that method and the potential's vibrations, or by DFT's own where those were in doubt. It's used in every method. The model with no outer waters uses the form from which that cluster was begun, which needn't be its own lowest. Except under its clusters, a species is described below as it is with no outer waters.", "outer_waters": "The learned potential searched about 250 arrangements of the outer waters on that form, and B3LYP-D4 relaxed the whole of the likeliest cluster in which the solute keeps its protons and ligands. Its vibrations are from one-sided differences of DFT's forces, less the potential's estimate of their anharmonic error. A solute X has the chemical potential of X(H₂O)₁₂, less that of (H₂O)₁₂ at a twelfth of the liquid's concentration. One minimum so stands for the liquid's many arrangements. Bound waters may come off as it relaxes, which leaves more than 12 outer ones, and those further ones are subtracted at water's own chemical potential. The solute's conformation isn't searched again among the waters, so it may keep an inner hydrogen bond that they would really open. A free ligand, or an ion with only water's ligands, usually has the mean of two or three independent searches. Any CCSD(T) value with outer waters is ωB97M-V's, plus what CCSD(T) changes in the reaction without them, in which each proton is for this counted as H₃O⁺ less H₂O. There is none if a species has another form among the waters.", "free_energies": "All methods share the terms for nuclear motion: a rigid rotor with B3LYP-D4's unscaled harmonic vibrations, from differences of its forces, with Grimme's free-rotor entropy for modes under about 100 cm⁻¹. Small imaginary wavenumbers, which waters' nearly free turns often give, count as real. The terms include the spin's multiplicity and the symmetry number, which for a complex and its clusters is that of its donors on the nearest ideal polyhedron, halved if it's chiral and its ligand isn't. A linear complex has the whole molecule's, if that is larger. Other forms, conformers and orbital degeneracy aren't counted. Solutes are at 1 mol/L, and water is the pure liquid.", "energies": "Final energies are single points by PySCF, in the def2-TZVPD basis with density fitting, in SMD's continuum of water at 25 °C, with SMD18's radii for Br and I and at least 2 Å for each metal. Elements past Kr have def2's scalar-relativistic core potentials, and there is no other relativity, no spin–orbit coupling and no counterpoise correction. The second continuum is C-PCM, with 1.2 times the van der Waals radii (1.32 Å for H, and at least 2.4 Å for metals) and no surface tensions. The values in a vacuum are on the same structures. There most ions with two or more negative charges don't bind their last electrons, which only the basis holds in. Open shells are unrestricted. Several fillings of the centre's open shell were tried where its levels lie close.", "water": "With outer waters, a water molecule's chemical potential is the step from (H₂O)₁₂ to (H₂O)₁₃, by the means of about 16 searches of each. Without them, it's that of one molecule in the continuum, at 55.34 mol/L.", "properties": "Charges, spins and Wiberg's bond orders are of ωB97M-V's orbitals in SMD, in intrinsic atomic orbitals that are built on the free atoms' Hartree–Fock orbitals. The frontier levels are that calculation's too, where the lowest empty one is often a diffuse state, and the dipole is about the centre of mass.", "tests": "Of 464 species that were searched again with twice the starts, 13 came out over 14 kJ/mol lower with outer waters, which is 2.5 powers of ten in a constant, and 13 as much higher. The largest fall was 25 kJ/mol. Of 925 searches of outer waters on ions that had several, 1 ended over 25 kJ/mol above their middle one, or the lower of two. Such a stray is left out, but wouldn't be noticed in a complex with a ligand, which nearly always has only one. In 189 reactions with no outer waters, ωB97M-V/def2-QZVPPD was 2.9 kJ/mol from the main method on average (4.2% of their free energies' mean size). In 189 reactions with no outer waters, ωB97M-V by Psi4 was 0.9 kJ/mol from the main method on average (1.3% of their free energies' mean size).", "runs": "The runs below include those on rival forms, whose warnings needn't apply to the forms that are used."}, "results": [{"model": "with 12 outer waters", "equation": "[Cu(H₂O)₆]²⁺ + HPO₄²⁻ ⇌ [Cu(HPO₄)(H₂O)₄] + 2 H₂O", "known_error": "Against 553 binding constants that were measured, or follow from measured constants, ωB97M-V's values with 12 outer waters were 2.5 powers of ten off on average (50% of their mean size), with a mean error of +1.8. The other methods' average misses were: PBE0-D3(BJ) 3.3, r²SCAN-D4 2.9, CCSD(T) 2.5 (on 131). Between like-charged cases that differ only in the ion or the ligand, the 2741 changes were off by 67% of their measured mean size, and 92% of the 1754 of a power of ten or more had the right sign. Within one oxidation state, the 2708 changes were off by 67% of their measured mean size, and 92% of the 1736 of a power of ten or more had the right sign. The check of ωB97M-V, whose marks were 2 powers of ten, 50% and 85%, was missed. For the 270 with a ligand that we class, like this one, as binding by one donor, the mean error was +0.3, with a standard deviation of 1.9. For the 77 with this case's charges, the mean error was +2.1, with a standard deviation of 2.1. For the 59 with this ion, the mean error was +2.8, with a standard deviation of 2.0. For the 30 with this ligand, the mean error was −0.5, with a standard deviation of 2.0.", "scatter": "Independent searches of one solute's outer waters scatter by about 6 kJ/mol, which here is a standard deviation of about 1.3 in the value.", "log₁₀ K of binding": {"ωB97M-V": 6.8, "PBE0-D3(BJ)": 9.2, "r²SCAN-D4": 8.2}, "agreement": "The 3 methods agree in sign, and span 2.4, or 35% of ωB97M-V's value. They share the structures and the model of the water, whose errors aren't in that spread."}, {"model": "with no outer waters", "equation": "[Cu(H₂O)₆]²⁺ + HPO₄²⁻ ⇌ [Cu(HPO₄)(H₂O)₄] + 2 H₂O", "known_error": "Against 553 binding constants that were measured, or follow from measured constants, ωB97M-V's values with no outer waters were 9.3 powers of ten off on average (185% of their mean size), with a mean error of +9.3. The other methods' average misses were: PBE0-D3(BJ) 10.0, r²SCAN-D4 10.1, LC-ωPBE-D3(BJ) 10.4, CCSD(T) 9.1 (on 188). Between like-charged cases that differ only in the ion or the ligand, the 2741 changes were off by 121% of their measured mean size, and 93% of the 1754 of a power of ten or more had the right sign. Within one oxidation state, the 2708 changes were off by 120% of their measured mean size, and 93% of the 1736 of a power of ten or more had the right sign. The check of ωB97M-V, whose marks were 2 powers of ten, 50% and 85%, was missed. For the 270 with a ligand that we class, like this one, as binding by one donor, the mean error was +6.9, with a standard deviation of 5.1. For the 77 with this case's charges, the mean error was +10.2, with a standard deviation of 3.4. For the 59 with this ion, the mean error was +9.6, with a standard deviation of 5.4. For the 30 with this ligand, the mean error was +6.5, with a standard deviation of 3.8.", "log₁₀ K of binding": {"ωB97M-V": 16.0, "PBE0-D3(BJ)": 17.8, "r²SCAN-D4": 18.5, "LC-ωPBE-D3(BJ)": 17.7}, "agreement": "The 4 methods agree in sign, and span 2.5, or 16% of ωB97M-V's value. They share the structures and the model of the water, whose errors aren't in that spread.", "in_another_continuum": {"ωB97M-V in C-PCM": 24.0}}], "free_energy's_parts_kJ_per_mol": {"ωB97M-V energy in a vacuum": -1693.0, "ωB97M-V SMD solvation": 1601.3, "B3LYP-D4 nuclear motion, with spin and symmetry": 0.3, "total with no outer waters": -91.4, "ωB97M-V change to the model with outer waters": 52.7, "total with 12 outer waters": -38.7}, "species": [{"species": "[Cu(H₂O)₆]²⁺", "spin": "doublet", "spins_tried": ["doublet"], "ωB97M-V_⟨S²⟩": 0.751, "coordination_number": 6, "shape": "octahedral", "bonds_to_the_centre": [{"donor": "H₂O", "B3LYP-D4_lengths_Å": [2.022, 2.025, 2.027, 2.028, 2.302, 2.309], "ωB97M-V_bond_orders": [0.18, 0.18, 0.18, 0.18, 0.07, 0.07]}], "ωB97M-V_charges_e": {"Cu": 1.49, "H₂O, on average": 0.09}, "ωB97M-V_spin_on_the_centre": 0.81, "most_positive_proton": {"on": "O", "ωB97M-V_charge_e": 0.442, "B3LYP-D4_bond_length_Å": 0.973}, "ωB97M-V_levels_eV": {"highest filled": -11.1, "lowest empty": -1.126}, "ωB97M-V_dipole_D": 3.8, "ωB97M-V_SMD_solvation_energy_kJ_per_mol": -919.8, "B3LYP-D4_zero_point_energy_kJ_per_mol": 385.2, "B3LYP-D4_symmetric_stretch_of_the_bonds_to_the_centre_cm⁻¹": 373, "symmetry_number": 24, "searched": {"relaxations by the learned potential": 264, "constitutions ranked by DFT": 8, "forms that DFT began to relax": 6}, "other_forms": [{"form": "[Cu(H₂O)₅]²⁺", "spin": "doublet", "shape": "square pyramidal", "donors": {"H₂O": 5}, "free_energy_above_it_with_no_outer_waters_kJ_per_mol": {"ωB97M-V": 5.5, "PBE0-D3(BJ)": 2.9, "r²SCAN-D4": 5.8, "LC-ωPBE-D3(BJ)": -0.2}}, {"form": "[Cu(H₂O)₄]²⁺", "spin": "doublet", "shape": "square planar", "donors": {"H₂O": 4}, "free_energy_above_it_with_no_outer_waters_kJ_per_mol": {"ωB97M-V": 33.1, "PBE0-D3(BJ)": 29.0, "r²SCAN-D4": 35.6, "LC-ωPBE-D3(BJ)": 23.6}}], "its_clusters_with_outer_waters": [{"hydrogen_bonds_given_to_the_outer_waters": 12, "hydrogen_bonds_taken_from_them": 5, "ωB97M-V_charge_on_them_e": 0.58, "B3LYP-D4_bonds_to_the_centre_Å": {"H₂O": [2.018, 2.023, 2.03, 2.035, 2.403, 2.435]}, "ωB97M-V_chemical_potential_less_that_with_no_outer_waters_kJ_per_mol": -25.5}, {"hydrogen_bonds_given_to_the_outer_waters": 12, "hydrogen_bonds_taken_from_them": 4, "ωB97M-V_charge_on_them_e": 0.6, "B3LYP-D4_bonds_to_the_centre_Å": {"H₂O": [1.963, 1.994, 2.066, 2.082, 2.33, 2.508]}, "ωB97M-V_chemical_potential_less_that_with_no_outer_waters_kJ_per_mol": -27.8}, {"hydrogen_bonds_given_to_the_outer_waters": 12, "hydrogen_bonds_taken_from_them": 4, "ωB97M-V_charge_on_them_e": 0.62, "B3LYP-D4_bonds_to_the_centre_Å": {"H₂O": [2.004, 2.019, 2.022, 2.033, 2.425, 2.428]}, "ωB97M-V_chemical_potential_less_that_with_no_outer_waters_kJ_per_mol": -25.9}]}, {"species": "HPO₄²⁻", "spin": "singlet", "the_ligands'_movable_protons_are_on": {"phosphoryl O": 1}, "most_positive_proton": {"on": "O", "ωB97M-V_charge_e": 0.405, "B3LYP-D4_bond_length_Å": 0.97}, "ωB97M-V_most_negative_donor's_charge_e": -1.22, "ωB97M-V_levels_eV": {"highest filled": -8.876, "lowest empty": 1.12}, "ωB97M-V_dipole_D": 5.08, "ωB97M-V_SMD_solvation_energy_kJ_per_mol": -1017.7, "B3LYP-D4_zero_point_energy_kJ_per_mol": 65.9, "symmetry_number": 1, "searched": {"relaxations by the learned potential": 176, "constitutions ranked by DFT": 1, "forms that DFT began to relax": 3}, "its_clusters_with_outer_waters": [{"hydrogen_bonds_given_to_the_outer_waters": 1, "hydrogen_bonds_taken_from_them": 10, "ωB97M-V_charge_on_them_e": -0.66, "ωB97M-V_chemical_potential_less_that_with_no_outer_waters_kJ_per_mol": -61.8}, {"hydrogen_bonds_given_to_the_outer_waters": 1, "hydrogen_bonds_taken_from_them": 8, "ωB97M-V_charge_on_them_e": -0.56, "ωB97M-V_chemical_potential_less_that_with_no_outer_waters_kJ_per_mol": -60.8}, {"hydrogen_bonds_given_to_the_outer_waters": 1, "hydrogen_bonds_taken_from_them": 10, "ωB97M-V_charge_on_them_e": -0.68, "ωB97M-V_chemical_potential_less_that_with_no_outer_waters_kJ_per_mol": -68.3}]}, {"species": "[Cu(HPO₄)(H₂O)₄]", "spin": "doublet", "spins_tried": ["doublet"], "ωB97M-V_⟨S²⟩": 0.752, "coordination_number": 5, "shape": "square pyramidal", "opposite_each_other": ["H₂O and H₂O", "H₂O and phosphoryl O of HPO₄"], "bonds_to_the_centre": [{"donor": "phosphoryl O of HPO₄", "B3LYP-D4_lengths_Å": [1.928], "ωB97M-V_bond_orders": [0.27]}, {"donor": "H₂O", "B3LYP-D4_lengths_Å": [2.014, 2.018, 2.04, 2.298], "ωB97M-V_bond_orders": [0.17, 0.19, 0.16, 0.07]}], "ωB97M-V_charges_e": {"Cu": 1.45, "HPO₄": -1.61, "H₂O, on average": 0.04}, "ωB97M-V_spin_on_the_centre": 0.77, "the_ligands'_movable_protons_are_on": {"phosphoryl O": 1}, "most_positive_proton": {"on": "O", "ωB97M-V_charge_e": 0.443, "B3LYP-D4_bond_length_Å": 0.972}, "ωB97M-V_levels_eV": {"highest filled": -9.799, "lowest empty": -0.738}, "ωB97M-V_dipole_D": 19.86, "ωB97M-V_SMD_solvation_energy_kJ_per_mol": -274.6, "B3LYP-D4_zero_point_energy_kJ_per_mol": 334.5, "symmetry_number": 1, "searched": {"relaxations by the learned potential": 660, "constitutions ranked by DFT": 82, "forms that DFT began to relax": 17}, "other_forms": [{"form": "[Cu(HPO₄)(H₂O)₄]", "spin": "doublet", "shape": "octahedral", "donors": {"phosphoryl O of HPO₄": 2, "H₂O": 4}, "the_ligands'_movable_protons_are_on": {"phosphoryl O": 1}, "free_energy_above_it_with_no_outer_waters_kJ_per_mol": {"ωB97M-V": 1.8, "PBE0-D3(BJ)": 6.6, "r²SCAN-D4": 1.6, "LC-ωPBE-D3(BJ)": 4.3}}, {"form": "[Cu(HPO₄)(H₂O)₃]", "spin": "doublet", "shape": "square pyramidal", "donors": {"phosphoryl O of HPO₄": 2, "H₂O": 3}, "the_ligands'_movable_protons_are_on": {"phosphoryl O": 1}, "free_energy_above_it_with_no_outer_waters_kJ_per_mol": {"ωB97M-V": 0.2, "PBE0-D3(BJ)": 2.4, "r²SCAN-D4": -0.2, "LC-ωPBE-D3(BJ)": -2.6}}], "B3LYP-D4_harmonic_wavenumbers_cm⁻¹": "42 71 81 97 114 136 149 155 178 189 203 206 219 269 275 317 349 380 386 402 417 452 471 489 493 507 527 559 643 687 718 799 871 938 1007 1024 1062 1125 1580 1589 1593 1603 2827 3284 3732 3735 3764 3783 3805 3810 3811", "B3LYP-D4_atoms_Å": "Cu 0.000 0.000 0.000; O 0.581 -0.877 -1.616; P 0.769 -2.426 -1.623; O 1.314 -2.778 -3.107; O -0.554 -3.148 -1.503; O 1.827 -2.816 -0.599; O -0.421 1.179 1.577; O -1.702 -1.505 0.344; O -1.078 1.293 -1.152; O 1.479 -0.866 1.067; H -1.942 1.552 -0.787; H -0.253 0.766 2.441; H 1.723 -1.698 0.535; H -1.425 -2.220 -0.288; H -1.673 -1.914 1.222; H 2.211 -2.446 -3.276; H 1.193 -1.167 1.944; H -1.268 0.889 -2.017; H -1.339 1.497 1.613", "forms_compared_with_outer_waters": {"about": "Each is from its own search, and as DFT left it. Their free energies are by ωB97M-V and the learned potential's vibrations, and are unsure by about 10 kJ/mol. ", "forms": [{"form": "[Cu(HPO₄)(H₂O)₄]", "spin": "doublet", "shape": "square pyramidal", "donors": {"phosphoryl O of HPO₄": 1, "H₂O": 4}, "the_ligands'_movable_protons_are_on": {"phosphoryl O": 1}, "free_energy_kJ_per_mol": 0}, {"form": "[Cu(HPO₄)(H₂O)₄]", "spin": "doublet", "shape": "octahedral", "donors": {"phosphoryl O of HPO₄": 2, "H₂O": 4}, "the_ligands'_movable_protons_are_on": {"phosphoryl O": 1}, "free_energy_kJ_per_mol": 4}, {"form": "[Cu(HPO₄)(H₂O)₅]", "spin": "doublet", "shape": "octahedral", "donors": {"phosphoryl O of HPO₄": 1, "H₂O": 5}, "the_ligands'_movable_protons_are_on": {"phosphoryl O": 1}, "free_energy_kJ_per_mol": 9}]}, "its_clusters_with_outer_waters": [{"hydrogen_bonds_given_to_the_outer_waters": 7, "hydrogen_bonds_taken_from_them": 6, "ωB97M-V_charge_on_them_e": 0.09, "B3LYP-D4_bonds_to_the_centre_Å": {"phosphoryl O of HPO₄": [1.941], "H₂O": [1.998, 2.011, 2.017, 2.363]}, "ωB97M-V_chemical_potential_less_that_with_no_outer_waters_kJ_per_mol": -55.4}], "the_first_cluster's_B3LYP-D4_atoms_Å": "Cu 0.000 0.000 0.000; O 1.032 -0.730 -1.473; P 1.330 -2.255 -1.562; O 2.287 -2.428 -2.835; O 0.059 -3.027 -1.890; O 2.043 -2.723 -0.303; O -1.052 0.842 1.492; O -1.416 -1.887 0.143; O -0.876 1.283 -1.256; O 1.356 -0.702 1.318; H -1.833 1.383 -1.028; H -1.030 0.248 2.282; H 1.705 -1.539 0.902; H -1.019 -2.464 -0.549; H -1.360 -2.406 0.980; H 3.166 -1.937 -2.770; H 0.914 -0.930 2.170; H -0.812 1.026 -2.214; H -1.988 0.941 1.201; O -3.734 -1.302 -1.145; H -3.008 -1.594 -0.541; H -3.305 -1.417 -2.022; O -3.310 1.161 -0.090; H -4.062 1.772 -0.101; H -3.618 0.316 -0.513; O 0.897 -4.719 1.156; H 0.414 -5.187 0.438; H 1.352 -3.987 0.664; O -0.381 -5.591 -1.177; H -0.236 -4.659 -1.489; H -1.343 -5.687 -1.112; O -0.714 0.609 -3.848; H 0.032 0.107 -4.278; H -1.043 1.232 -4.513; O 1.124 -0.993 -5.026; H 1.570 -1.489 -4.310; H 0.461 -1.629 -5.382; O -1.070 -3.409 2.411; H -1.755 -4.031 2.699; H -0.333 -3.957 2.013; O -0.398 -0.997 3.383; H -0.699 -1.922 3.198; H -0.265 -0.928 4.340; O -1.980 -1.833 -3.330; H -1.652 -0.922 -3.501; H -1.257 -2.251 -2.800; O 4.472 -0.963 -2.702; H 4.959 -0.959 -3.540; H 3.973 -0.106 -2.680; O 2.737 1.124 -2.442; H 2.065 0.478 -2.105; H 2.382 1.435 -3.289; O -0.977 -2.663 -5.783; H -0.765 -3.609 -5.749; H -1.434 -2.472 -4.928"}], "run_times": ["a search by a learned potential (OrbMol-v2, with a cheap continuum), with single points by B3LYP-D4 in C-PCM water in PySCF, 3 runs (3 to 19 atoms): 18 to 197 s each on 8 vCPUs (AMD EPYC).", "relaxation of the likeliest forms by B3LYP-D4 in C-PCM water, in PySCF (19 atoms): 597 s on 8 vCPUs (AMD EPYC).", "a search by a learned potential (OrbMol-v2, with a cheap continuum), with single points and forces by B3LYP-D4 in C-PCM water in PySCF (19 atoms): 230 s on 8 vCPUs (AMD EPYC).", "relaxation of the likeliest forms by B3LYP-D4 in C-PCM water, in PySCF, 2 runs (3 to 6 atoms): 17 to 89 s each on 4 vCPUs (AMD EPYC, Intel Xeon).", "vibrations by B3LYP-D4 in C-PCM water, in PySCF, 2 runs (3 to 6 atoms): 5 to 32 s each on 4 vCPUs (AMD EPYC).", "def2-TZVPD single points in PySCF, in four functionals in SMD water, and in ωB97M-V also in C-PCM and a vacuum, 15 runs (3 to 22 atoms): 11 to 1,179 s each on 4 vCPUs (AMD EPYC, Intel Xeon).", "vibrations by B3LYP-D4 in C-PCM water, in PySCF, 6 runs (13 to 19 atoms): 98 to 609 s each on 16 vCPUs (AMD EPYC, Intel Xeon).", "a search of outer waters by a learned potential (OrbMol-v2, with a cheap continuum), 9 runs (42 to 58 atoms): 477 to 1,453 s each on 32 vCPUs (AMD EPYC, Intel Xeon).", "relaxation with outer waters by B3LYP-D4 in C-PCM water, in PySCF, 6 runs (42 to 55 atoms): 444 to 1,263 s each on 16 vCPUs (AMD EPYC).", "vibrations with outer waters by B3LYP-D4 in C-PCM water, in PySCF, 16 runs (42 to 55 atoms): 1,220 to 2,295 s each on 32 vCPUs (AMD EPYC, Intel Xeon).", "def2-TZVPD single points in PySCF, in three functionals in SMD water, 6 runs (42 to 55 atoms): 458 to 1,498 s each on 16 vCPUs (AMD EPYC).", "a search by a learned potential (OrbMol-v2, with a cheap continuum), with single points by B3LYP-D4 in C-PCM water in PySCF (22 atoms): 399 s on 16 vCPUs (AMD EPYC).", "relaxation of the likeliest forms by B3LYP-D4 in C-PCM water, in PySCF, 3 runs (22 atoms): 446 to 1,178 s each on 16 vCPUs (AMD EPYC, Intel Xeon).", "a search by a learned potential (OrbMol-v2, with a cheap continuum), with single points and forces by B3LYP-D4 in C-PCM water in PySCF, 2 runs (22 atoms): 506 to 662 s each on 16 vCPUs (AMD EPYC).", "a search for forms with more bound waters by a learned potential (OrbMol-v2, with a cheap continuum), with single points by B3LYP-D4 in C-PCM water in PySCF (22 atoms): 84 s on 8 vCPUs (AMD EPYC).", "relaxation with outer waters by B3LYP-D4 in C-PCM water, in PySCF, 3 runs (55 to 58 atoms): 910 to 1,662 s each on 32 vCPUs (AMD EPYC).", "def2-TZVPD single points in PySCF, in three functionals in SMD water, 3 runs (55 to 58 atoms): 1,220 to 1,388 s each on 32 vCPUs (AMD EPYC, Intel Xeon)."]}